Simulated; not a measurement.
{"property": "core-level binding energies and their shifts (XPS)", "surface": "bare β-Ga₂O₃(010)", "species": "ZrCl4 (zirconium tetrachloride), after a reaction on the surface. It is split into Cl3Zr (bonded to the surface's Ga and O) and Cl (bonded to the surface's Ga). Within the adsorbate 1 Zr–Cl bond opened. Within the slab 3 Ga–O bonds opened and 3 Ga–O bonds formed.", "structure_from": "r²SCAN+rVV10 in our DFT code relaxed it, after a search with a learned potential. That search was for the whole adsorbate and met this product on the way, so other products may lie lower, and the barrier to it wasn't calculated. In that functional it lies at -4.47 eV from the clean slab and the free adsorbate.", "series": ["Core levels of the products of the adsorption of compounds of Zr on bare β-Ga₂O₃(010), changing the ligands", "Core levels of the products of the adsorption of the compounds MCl4 on bare β-Ga₂O₃(010), changing the central atom M", "Core levels of the products of the adsorption of ZrCl4 on bare oxides, changing the oxide", "Core levels of the products of the adsorption of ZrCl4 on β-Ga₂O₃(010), changing how the surface is ended"], "slab": "The slab was cut from the bulk crystal, with 6 planes, of which the lowest 2 are held. Its back is bare and relaxed. Here its cell has 48 Ga, 72 O, Zr and 4 Cl in all, on 1.37 nm², which makes 0.73 of the added species per nm². The clean face is metastable, as a rearranged form of a slab of 120 atoms lies about 1.2 eV lower in r²SCAN+rVV10.", "definition": "A binding energy is the energy that takes one electron out of that atom's core shell, with the other electrons relaxed and the nuclei held, as in the main line of an X-ray photoelectron spectrum (XPS). It counts from the clean face's vacuum level, with the substrate's own lines held where they are on the clean face, as spectra are aligned in practice. A measured spectrum counts from the sample's Fermi level, and so lies several eV lower, so it's the distances between the lines here, the substrate's included, that compare with one. A shift is this line less the other, so that a positive one is a higher binding energy. Its initial-state part is the change in the depth of the shell's Kohn–Sham level without a hole, and its final-state part is the rest, which is negative where the hole is better screened. Satellites, multiplets and vibrations are left out.", "method": "Plane-wave PAW DFT in VASP 6.6.1, in r²SCAN, HSE06 and PBEsol, all on that one structure, with a cutoff of 450 eV, real-space projectors, Gaussian smearing of 0.05 eV, the Γ point, and the Coulomb kernel cut off across the vacuum. The PAW files are Ga_d, O, Zr_sv and Cl_GW. Each energy is the difference of two self-consistent total energies, with and without the hole (ΔSCF). The hole is spherical and has no spin, and the rest of the core is frozen. The runs have no spin. The electron leaves the slab. Our own classical correction turns the thin slab, with a hole in every cell, into a thick solid with one hole. It treats the hole as a charge in a layered dielectric (after Komsa and Pasquarello, Phys. Rev. Lett. 110, 095505, 2013), whose permittivity is the slab's own answer to a field in r²SCAN. With a hole the bands' fillings are held, with few or no empty bands, so VASP's warnings of too few bands and of their order are expected. The energy is minimised until a step gains under 3 meV, or for at most 16 steps (twice, if those still gain over 30), in PBEsol from the ground state's orbitals, and then in each other functional from the last one's. That aims at the state which grows out of the ground state, though where the hole pulls an empty level down, electrons can drift into it. Charges are Bader's, from critic2, and count the hole's own. They're only a rough guide to a shift, since a hole makes its atom's basin swell, and the border between two atoms of one element moves easily. So a species' gain of Bader electrons overstates what the hole draws from the slab, most of all where its atom is bonded to the surface. A bond here is a distance within about 0.4 Å of the sum of two covalent radii.", "scale": "The calculation gives only differences, so each functional is made to match one measured line of each element, which no shift depends on: Zr 3d5/2 at 178.8 eV from the Fermi level in zirconium (as given by the X-Ray Data Booklet), with HSE06 made to match r²SCAN on ZrCl4 gas instead; Cl 2p3/2 at 207.39 eV in HCl gas (as given by Beach, 1985); Ga 2p3/2 at 1116.4 eV from the Fermi level in gallium (as given by the X-Ray Data Booklet), with HSE06 made to match r²SCAN on GaMe3 gas instead; O 1s at 539.9 eV in H2O gas (as given by Ozaki et al., 2016). ", "known_errors": "Our lab check was on OH, water and small molecules on oxides, half of them on TiO₂. r²SCAN missed 14 measured shifts between two lines of one element in one sample by 0.30 eV on average, or 11% of their mean size (HSE06 by 0.31 eV and PBEsol by 0.29 eV), and by 1.1 at most, and had the right sign in 14 of the 14 of 0.2 eV or more. It missed 4 distances between lines of unlike elements by 0.34 eV on average, or 0.16% (HSE06 by 0.26 eV and PBEsol by 0.53 eV), and by 0.5 at most. That met our own marks. It had no case like this one, with such a species on this sort of substrate, so these values' errors may be larger. A transition metal's own line in a compound is less sure: r²SCAN missed 6 measured shifts of Ti, Cr, Fe and Co between gases by 0.45 eV on average, or 18% (HSE06 by 0.30 eV). The scale of Zr and Ga is set in a metallic crystal, and carries over to other materials less well. On such scales r²SCAN's binding energies of gases were off from measurements by -0.1 to +0.1 eV for Sn, -1.2 to -0.3 eV for Ti, -1.1 to -0.3 eV for Cr, +0.3 to +0.4 eV for Fe and +0.2 to +0.9 eV for Co (at most 0.3%), and no other element was tested. A distance between such a line and another element's has that error too, and shifts between like compounds should be surer. On the molecules by which we chose the PAW files, r²SCAN's shifts differed on average from those of all-electron PySCF, whose whole core relaxes, by 0.05 eV for Zr (2%; 4 molecules; 0.05 eV in the final-state part alone), 0.09 eV for Cl (3%; 7 molecules; 0.03 eV in the final-state part alone), 0.04 eV for Ga (2%; 4 molecules; 0.29 eV in the final-state part alone) and 0.03 eV for O (2%; 8 molecules; 0.05 eV in the final-state part alone). In tests on a few insulators and semiconductors, a line moved by 0.03 eV on average and 0.16 at most with the holes twice as far apart, at the same coverage (21 holes, in PBEsol); by 0.03 eV on average and 0.10 at most with a thicker slab (9 holes, in PBEsol); by 0.01 eV on average and 0.08 at most with a finer k-mesh (15 holes, in PBEsol); by 0.03 eV on average and 0.13 at most with a cutoff of 600 eV and exact projectors (9 holes, in r²SCAN). Between our thin slabs of one compound, the distance of the substrate's own lines from each other varies by up to about 0.4 eV (0.7 in SrTiO₃). No shift of a surface species from a free molecule was checked against measurements, and such a one also has the error of the face's vacuum level. The lines are for this coverage, and include the field of the species in the other cells. In three PBEsol tests outside metals, a quarter of the coverage moved a line by 0.14 to 0.37 eV, or 14 to 27% of the species' change to the vacuum level. A line also depends on its structure: bonds 0.02 Å shorter moved one molecule's Hf 4f by 0.22 eV.", "not_calculated": "The lines of 3 further sorts of atom in or beside the species.", "substrate": {"about": "Its own lines are of a hole on one atom near the clean slab's middle, which is only 4 Å under its outermost atoms, moved by their initial-state shifts to the mean of that element's atoms there.", "binding_energy_eV": {"Ga 2p3/2": {"r²SCAN": 1123.11, "HSE06": 1123.21, "PBEsol": 1122.89}, "O 1s": {"r²SCAN": 536.34, "HSE06": 536.29, "PBEsol": 536.42}}, "standard_deviation_of_those_atoms'_levels_in_r²SCAN_eV": {"Ga": 0.11, "O": 0.21}, "electronic_permittivity_in_the_slab's_middle_in_r²SCAN": 3.9, "change_of_the_vacuum_level_from_the_clean_face's_in_r²SCAN_eV": 0.58}, "lines": [{"line": "Zr 3d5/2", "atom": "Zr1", "which_is": "Zr in Cl3Zr, bonded to 3 Cl, and to 3 O of the surface", "atoms_like_it_with_itself": 1, "bond_lengths_ang": {"Cl": [2.38, 2.63, 2.67], "surface O": [1.94, 2.1, 2.24]}, "height_over_the_clean_face's_outermost_heavy_atom_ang": 1.6, "binding_energy_eV": {"r²SCAN": 187.5, "HSE06": 187.51, "PBEsol": 187.11}, "shifts": [{"from": "free ZrCl4's Zr bonded to 4 Cl", "eV": {"r²SCAN": -1.85, "HSE06": -1.84, "PBEsol": -1.84}, "initial-state_part_in_r²SCAN_eV": -0.8, "final-state_part_in_r²SCAN_eV": -1.05}], "in_r²SCAN": {"bader_charge_without_and_with_the_hole_e": [2.51, 2.49], "species'_gain_of_bader_electrons_with_the_hole": 0.58, "correction_for_the_hole's_images_already_included_eV": 2.45}}, {"line": "Cl 2p3/2", "atom": "Cl2", "which_is": "Cl, bonded to 2 Ga of the surface", "atoms_like_it_with_itself": 1, "bond_lengths_ang": {"surface Ga": [2.22, 2.45]}, "height_over_the_clean_face's_outermost_heavy_atom_ang": 1.3, "binding_energy_eV": {"r²SCAN": 205.65, "HSE06": 205.68, "PBEsol": 205.62}, "shifts": [{"from": "free ZrCl4's Cl bonded to Zr", "eV": {"r²SCAN": -0.35, "HSE06": -0.34, "PBEsol": -0.39}, "initial-state_part_in_r²SCAN_eV": 0.89, "final-state_part_in_r²SCAN_eV": -1.24}], "in_r²SCAN": {"bader_charge_without_and_with_the_hole_e": [-0.52, 0.1], "species'_gain_of_bader_electrons_with_the_hole": 0.3, "correction_for_the_hole's_images_already_included_eV": 2.32}}, {"line": "Cl 2p3/2", "atom": "Cl3", "which_is": "Cl in Cl3Zr, bonded to Zr, and to Ga of the surface", "atoms_like_it_with_itself": 2, "bond_lengths_ang": {"Zr": [2.67], "surface Ga": [2.26]}, "height_over_the_clean_face's_outermost_heavy_atom_ang": 1.8, "binding_energy_eV": {"r²SCAN": 204.67, "HSE06": 204.68, "PBEsol": 204.67}, "shifts": [{"from": "free ZrCl4's Cl bonded to Zr", "eV": {"r²SCAN": -1.33, "HSE06": -1.35, "PBEsol": -1.34}, "initial-state_part_in_r²SCAN_eV": -0.23, "final-state_part_in_r²SCAN_eV": -1.1}], "in_r²SCAN": {"bader_charge_without_and_with_the_hole_e": [-0.61, 0.06], "species'_gain_of_bader_electrons_with_the_hole": 0.29, "correction_for_the_hole's_images_already_included_eV": 2.43}}, {"line": "Cl 2p3/2", "atom": "Cl4", "which_is": "Cl in Cl3Zr, bonded to Zr", "atoms_like_it_with_itself": 1, "bond_lengths_ang": {"Zr": [2.38]}, "height_over_the_clean_face's_outermost_heavy_atom_ang": 3.9, "binding_energy_eV": {"r²SCAN": 203.66, "HSE06": 203.66, "PBEsol": 203.72}, "shifts": [{"from": "free ZrCl4's Cl bonded to Zr", "eV": {"r²SCAN": -2.34, "HSE06": -2.36, "PBEsol": -2.29}, "initial-state_part_in_r²SCAN_eV": -1.36, "final-state_part_in_r²SCAN_eV": -0.98}], "in_r²SCAN": {"bader_charge_without_and_with_the_hole_e": [-0.63, 0.09], "species'_gain_of_bader_electrons_with_the_hole": 0.3, "correction_for_the_hole's_images_already_included_eV": 2.67}}, {"line": "Ga 2p3/2", "atom": "Ga5", "which_is": "surface Ga bonded to 3 O, and to Cl of the species", "atoms_like_it_with_itself": 2, "bond_lengths_ang": {"O": [1.77, 1.86, 1.91], "species Cl": [2.3]}, "height_over_the_clean_face's_outermost_heavy_atom_ang": 0.1, "binding_energy_eV": {"r²SCAN": 1123.23, "HSE06": 1123.32, "PBEsol": 1123.02}, "shifts": [{"from": "the substrate's own line", "eV": {"r²SCAN": 0.12, "HSE06": 0.1, "PBEsol": 0.13}, "initial-state_part_in_r²SCAN_eV": 0.21, "final-state_part_in_r²SCAN_eV": -0.09}], "in_r²SCAN": {"bader_charge_without_and_with_the_hole_e": [1.84, 2.19], "correction_for_the_hole's_images_already_included_eV": 2.28}}, {"line": "Ga 2p3/2", "atom": "Ga6", "which_is": "surface Ga bonded to 3 O, and to Cl of the species", "atoms_like_it_with_itself": 1, "bond_lengths_ang": {"O": [1.81, 1.85, 1.91], "species Cl": [2.22]}, "height_over_the_clean_face's_outermost_heavy_atom_ang": 0.1, "binding_energy_eV": {"r²SCAN": 1123.79, "HSE06": 1123.89, "PBEsol": 1123.57}, "shifts": [{"from": "the substrate's own line", "eV": {"r²SCAN": 0.68, "HSE06": 0.67, "PBEsol": 0.67}, "initial-state_part_in_r²SCAN_eV": 0.77, "final-state_part_in_r²SCAN_eV": -0.09}], "in_r²SCAN": {"bader_charge_without_and_with_the_hole_e": [1.8, 2.14], "correction_for_the_hole's_images_already_included_eV": 2.24}}, {"line": "O 1s", "atom": "O7", "which_is": "surface O bonded to Ga, and to Zr of the species", "atoms_like_it_with_itself": 1, "bond_lengths_ang": {"Ga": [1.8], "species Zr": [1.94]}, "height_over_the_clean_face's_outermost_heavy_atom_ang": 1.1, "binding_energy_eV": {"r²SCAN": 535.67, "HSE06": 535.63, "PBEsol": 535.8}, "shifts": [{"from": "the substrate's own line", "eV": {"r²SCAN": -0.67, "HSE06": -0.66, "PBEsol": -0.62}, "initial-state_part_in_r²SCAN_eV": -0.46, "final-state_part_in_r²SCAN_eV": -0.21}], "in_r²SCAN": {"bader_charge_without_and_with_the_hole_e": [-1.17, -0.72], "correction_for_the_hole's_images_already_included_eV": 2.38}}, {"line": "Ga 2p3/2", "atom": "Ga8", "which_is": "surface Ga bonded to 4 O, and to Cl of the species", "atoms_like_it_with_itself": 1, "bond_lengths_ang": {"O": [1.88, 1.89, 1.96, 2.01], "species Cl": [2.26]}, "height_over_the_clean_face's_outermost_heavy_atom_ang": -0.3, "binding_energy_eV": {"r²SCAN": 1123.24, "HSE06": 1123.35, "PBEsol": 1123.03}, "shifts": [{"from": "the substrate's own line", "eV": {"r²SCAN": 0.13, "HSE06": 0.14, "PBEsol": 0.14}, "initial-state_part_in_r²SCAN_eV": 0.19, "final-state_part_in_r²SCAN_eV": -0.06}], "in_r²SCAN": {"bader_charge_without_and_with_the_hole_e": [1.89, 2.25], "correction_for_the_hole's_images_already_included_eV": 2.26}}, {"line": "O 1s", "atom": "O9", "which_is": "surface O bonded to 2 Ga, and to Zr of the species", "atoms_like_it_with_itself": 2, "bond_lengths_ang": {"Ga": [1.84, 2.01], "species Zr": [2.1]}, "height_over_the_clean_face's_outermost_heavy_atom_ang": -0.1, "binding_energy_eV": {"r²SCAN": 536.01, "HSE06": 535.99, "PBEsol": 536.11}, "shifts": [{"from": "the substrate's own line", "eV": {"r²SCAN": -0.33, "HSE06": -0.3, "PBEsol": -0.31}, "initial-state_part_in_r²SCAN_eV": -0.15, "final-state_part_in_r²SCAN_eV": -0.18}], "in_r²SCAN": {"bader_charge_without_and_with_the_hole_e": [-1.3, -0.8], "correction_for_the_hole's_images_already_included_eV": 2.29}}], "agreement_of_the_functionals": {"shifts_whose_sign_they_agree_on": 9, "shifts_whose_sign_they_disagree_on": 0, "their_mean_span": "0.03 eV, or 3% of the shifts' mean size"}, "clean_face's_top_atoms'_binding_energies_in_r²SCAN_eV": ["O bonded to 2 Ga, 0.0 Å deep: 535.48", "Ga bonded to 3 O, 0.4 Å deep: 1123.61", "O bonded to 3 Ga, 0.0 Å deep: 536.66", "Ga bonded to 4 O, 0.4 Å deep: 1123.31", "Ga bonded to 6 O, 1.5 Å deep: 1123.10", "O bonded to 4 Ga, 1.7 Å deep: 536.50", "Ga bonded to 4 O, 1.5 Å deep: 1122.93", "O bonded to 3 Ga, 1.7 Å deep: 536.18"], "structure": {"about": "In Å, with z along the outward normal. The atoms with lines are numbered, and the rest of the species and the slab's nearest atoms follow.", "cell_ang": [[11.595, 0.0, 0.0], [-2.913, 11.854, 0.0], [0.0, 0.0, 22.0]], "atoms": ["Zr1 0.00 0.00 0.00", "Cl2 1.65 4.98 -0.25", "Cl3 -0.26 -2.65 0.26", "Cl4 0.45 -0.16 2.33", "Ga5 -3.55 1.25 -1.42", "Ga6 -0.22 5.27 -1.42", "O7 0.87 1.68 -0.42", "Ga8 -1.10 -2.62 -1.84", "O9 -1.17 -0.62 -1.64", "Cl -2.25 1.29 0.48", "O -4.18 -0.40 -1.57", "Ga 1.77 1.21 -1.90", "O -1.83 4.44 -1.36", "Ga -1.07 0.48 -3.12", "O 0.38 5.43 -3.16", "O -4.03 3.05 -1.48", "O 0.15 -2.56 -3.24", "O -2.57 -2.67 -3.04", "O -2.50 1.63 -2.96", "O -1.04 6.99 -1.61", "O -1.28 -4.57 -1.78", "O 1.55 -0.60 -1.49", "Ga 2.97 6.48 -1.67", "Ga -2.72 6.22 -1.82", "O -5.53 1.67 -3.23", "Ga 0.15 7.37 -3.16", "O 0.47 1.46 -3.26", "Ga -1.06 -2.45 -4.77", "O -1.22 -0.52 -4.64", "Ga -2.53 3.57 -3.03", "Ga -2.89 -4.85 -2.81", "O 1.58 7.69 -1.70", "Ga -5.68 3.39 -2.11", "Ga -4.01 -1.50 -2.98"]}, "run_times": ["the ground state of a slab in VASP, in PBEsol and then r²SCAN and then HSE06, with its answer to a field (125 atoms): 2,998 s on 16 vCPUs (AMD EPYC).", "a core hole of a slab in VASP, in PBEsol and then r²SCAN and then HSE06, 9 runs (125 atoms): 1,608 to 2,934 s each on 16 vCPUs (AMD EPYC, Intel Xeon)."]}